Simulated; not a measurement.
{"formula": "SrNi(SeO4)2", "space_group": "R-3", "property": "effective masses", "method": {"name": "r²SCAN+U without spin–orbit coupling or phonons, as the bare bands' conductivity masses, averaged over each edge's carriers at 300 K", "program": "The DFT code and BoltzTraP2 26.3.1"}, "notes": ["A carrier's mass is the harmonic mean over directions.", "The distance to the next band is the least at one k-point, among the states within 0.1 eV of the edge.", "A density-of-states mass is that of one band with both spins which would hold as many carriers.", "The moments are held in their order, which a real crystal may have lost at 300 K. Another order, even of nearly the same energy, can halve or double a heavy mass.", "These masses can depend strongly on the U, and with the same U two codes differed by a quarter in one of our tests. Real carriers in such a crystal may hop as small polarons, which are left out.", "Coordinates of k are in the reciprocal axes of the conventional cell.", "The remaining notes are on the crystal's structure and ground state.", "In our tests on oxides of divalent Mn or Ni, the gap in r²SCAN with a U was mostly too narrow, by up to 1.8 eV.", "r²SCAN+U can choose the wrong magnetic order, or give one to a crystal that really has none."], "caution": "Some of these results are doubtful; see the notes after them.", "structure": {"cell": {"a": 4.925, "c": 21.7}, "sites": [["Sr", "3a", 0, 0, 0], ["Ni", "3b", 0, 0, 0.5], ["Se", "6c", 0, 0, 0.244], ["O", "6c", 0, 0, 0.32], ["O", "18f", 0.0028, 0.3239, 0.2234]], "relaxed_in": "r²SCAN+U (U = 2.4 eV on Ni)", "starting_structure": "a calculated one from the Alexandria database"}, "values": {"electron_mass_mₑ": 0.52, "electron_masses_by_direction_mₑ": {"in the ab plane": 0.48, "along c": 0.6}, "electron_density_of_states_mass_mₑ": 0.33, "effective_density_of_conduction_states_at_300_K_per_cm3": 4.8e+18, "conduction_bottom_at": "Γ", "distance_to_the_next_conduction_band_of_its_spin_eV": 0.71, "distance_to_the_conduction_bottom_of_the_other_spin_eV": 0.07, "hole_mass_mₑ": 4.3, "hole_masses_by_direction_mₑ": {"in the ab plane": 3.1, "along c": 16}, "hole_density_of_states_mass_mₑ": 6.4, "effective_density_of_valence_states_at_300_K_per_cm3": 4.1e+20, "valence_top_at": "zone-boundary point k = (0.5, 0, 0.5)", "distance_to_the_next_valence_band_of_its_spin_eV": 0.0, "distance_to_the_valence_top_of_the_other_spin_eV": 0.21}, "ground_state": {"method": "r²SCAN+U", "program": "dft", "energy_above_hull_meV_per_atom": 48, "magnetic_order": "ferromagnetic", "kind_of_order_is_decided_in_this_method": false}, "notes_on_the_results": {"notes": ["The remaining notes are on the crystal's structure and ground state.", "The magnetic order is undecided, since the lowest states are too close to rank with confidence.", "The gap depends on the order: in r²SCAN+U and on the same k-points, another state, with opposed spins and no net moment, has a gap that is 0.06 eV wider."], "on_the_method": {"known_error": "We have no test on magnets or on bands as narrow as its holes', whose masses depend strongly on the functional and the U, and whose real carriers often hop as small polarons."}}, "run_times": {"this_property": ["r²SCAN+U single point with band energies, 5 runs (12 atoms, 256 k-points, spin-polarised): from 11 s (bands at 68 k-points) to 20 s (bands at 320 k-points) on 16 vCPUs (AMD EPYC), summing to 83 s.", "BoltzTraP2, band interpolation and Boltzmann transport (12 atoms, 8 bands, 596 irreducible k-points): 8 s on 4 vCPUs (Intel Xeon).", "Together these used 23 vCPU-minutes."]}}